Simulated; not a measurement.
{"formula": "CsSr(N3)3", "space_group": "C2/c", "property": "relaxed structure and formation energy", "method": {"name": "r²SCAN", "program": "dft", "known_error": "On compounds other than oxides and halides in our tests, it missed measured formation enthalpies by 0.06 eV per atom and volumes by 1.6% on average. Its competing phases and elements may have used one too. Put on one zero, their energies agreed within 0.13 meV per atom in nine of ten, but about one magnetic run in fifty ended in another state."}, "notes": ["A learned potential took the relaxation's first steps, and DFT finished it. No distortion of lower symmetry was looked for, except any that an order of spins or orbitals brings, so the crystal may be unstable against one.", "The hull is built from a list of measured and predicted phases of these elements, in the same method. Most of those were relaxed by a learned potential and then loosely by DFT, which in a few left the potential's cell as it was.", "A label such as N1 counts that element's sites, in the structure's order.", "The formation energy is relative to bcc Cs, fcc Sr (ferromagnetic in r²SCAN, unlike the real metal; the moments lower that metal by about 8 meV per Sr atom) and N₂ molecules.", "Our list of phases has no other structure of this formula, so none was compared.", "r²SCAN makes azides too stable beside N₂. In our tests without dispersion, 11 metal azides all came out below their measured formation enthalpies (Gray and Waddington, 1956, Proc. R. Soc. Lond. A 235, 106), by 0.5 to 1.1 eV for each N₃ group. So an azide can seem stable though the real one would release energy by giving off N₂.", "The gap in r²SCAN is typically 20 to 30% too narrow, by our tests."], "values": {"formation_energy_eV_per_atom": -0.218, "energy_above_hull_meV_per_atom": 36, "cohesive_energy_eV_per_atom": 4.36, "band_gap_eV": 4.24, "gap_is_direct": false, "least_direct_gap_eV": 4.33, "density_g_per_cm3": 3.15, "volume_Å3_per_atom": 16.61, "magnetic_order": "none", "dimensions_of_bonding": 3, "is_polar": false, "nearest_neighbours_Å": {"N–N": 1.17, "Sr–N": 2.68, "Cs–N": 3.16}, "neighbours": {"Cs": "16 N at 3.16 to 3.66 Å [2 more N at 3.78 Å]", "Sr": "8 N at 2.68 to 2.76 Å [4 more N at 3.48 to 3.49 Å]", "N1": "2 N at 1.17 Å (180° apart)", "N2": "1 N at 1.17 Å, 1 Sr at 2.68 Å and 2 Cs at 3.16 and 3.64 Å", "N3": "1 N at 1.17 Å, 1 Sr at 2.69 Å and 2 Cs at 3.37 and 3.42 Å", "N4": "2 N at 1.17 and 1.18 Å (179° apart) and 2 Cs at 3.33 and 3.54 Å", "N5": "1 N at 1.18 Å, 2 Sr at 2.72 and 2.76 Å and 1 Cs at 3.39 Å"}, "lowest_mixture_of_other_formulas": [{"formula": "N2", "space_group": "Pa-3", "share_of_atoms": 0.364, "formation_energy_eV_per_atom": -0.016, "structure_is_from": "the Materials Project"}, {"formula": "CsN3", "space_group": "I4/mcm", "share_of_atoms": 0.364, "formation_energy_eV_per_atom": -0.192, "structure_is_from": "the Materials Project"}, {"formula": "SrN2", "space_group": "I4/mmm", "share_of_atoms": 0.273, "formation_energy_eV_per_atom": -0.654, "structure_is_from": "the Materials Project"}], "energy_above_that_mixture_meV_per_atom": 36}, "structure": {"cell": {"a": 9.162, "b": 10.19, "c": 9.04, "beta": 120.03}, "sites": [["Cs", "4e", 0, 0.2971, 0.25], ["Sr", "4e", 0, 0.7393, 0.25], ["N", "4a", 0, 0, 0], ["N", "8f", 0.0603, 0.1039, 0.5486], ["N", "8f", 0.1742, 0.4149, 0.6516], ["N", "8f", 0.1964, 0.4854, 0.102], ["N", "8f", 0.2181, 0.3842, 0.053]], "relaxed_in": "r²SCAN", "before_relaxation": {"source": "a measured one from the Crystallography Open Database", "space_group": "C2/c", "cell": {"a": 9.174, "b": 10.173, "c": 9.008, "beta": 120.15}, "sites": [["Cs", "4e", 0, 0.2967, 0.25], ["Sr", "4e", 0, 0.7394, 0.25], ["N", "4a", 0, 0, 0], ["N", "8f", 0.058, 0.105, 0.548], ["N", "8f", 0.176, 0.413, 0.654], ["N", "8f", 0.196, 0.487, 0.103], ["N", "8f", 0.216, 0.385, 0.051]]}}, "measured": ["Measured at an unlisted temperature: a = 9.174 Å, b = 10.173 Å, c = 9.008 Å and β = 120.15° (Krischner et al., Zeitschrift für Kristallographie 155, 201, 1981; COD 8103571). The relaxed volume is 0.5% larger. In the measured cell, the relaxed fractional coordinates put every atom within 0.03 Å of its measured place."], "notes_on_the_results": {"notes": ["Through its 8 N, Sr shares edges with 2 Sr. That count leaves out Cs.", "The relaxed crystal is itself among the listed phases, one from the Materials Project, and the Materials Project or the COD lists a sample in its space group.", "No moments survive from a start with parallel spins.", "The band gap is indirect, from the zone-boundary point k = (0, 1, 0) to Γ. The least direct gap lies at Γ. Here k is in the reciprocal axes of the conventional cell."]}, "run_times": {"relaxation_and_ground_state": ["r²SCAN single point, 2 runs (22 atoms): 7 s (32 k-points, spin-polarised) and 10 s (128 k-points) on 16 vCPUs (AMD EPYC).", "r²SCAN relaxation (22 atoms, 32 k-points, 6 steps): 10 s on 16 vCPUs (AMD EPYC).", "r²SCAN single point with band energies (22 atoms, 32 k-points, bands at 61 k-points): 9 s on 16 vCPUs (AMD EPYC).", "r²SCAN single point with band energies (22 atoms, 32 k-points, bands at 10 k-points): 12 s on 4 vCPUs (AMD EPYC).", "Together these used 10 vCPU-minutes."]}}